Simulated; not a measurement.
{"formula": "EuRhGe3", "space_group": "I4mm", "property": "surface energy and work function", "of": {"face": "(1 0 1)", "terminations": ["half a plane of Eu, with Ge at 1.04 Å beneath it as cut", "half a plane of Eu, with Ge at 0.98 Å beneath it as cut"]}, "method": {"name": "r²SCAN on a slab", "program": "dft", "known_error": "In our r²SCAN tests on four faces of Fe and Ni, work functions were 0.25 to 1.0 eV too low, and Fe's mean surface energy matched measurement; other magnets' are untested."}, "notes": ["The slab was started in the crystal's magnetic order, and no other was tried at the face.", "The surface stress is rough: in our test on one face of a metal, it went from 0.8 to 1.9 N/m with the mesh and the thickness.", "The moments are sizes, for each element's outermost atoms, however deep those lie. Each is within a sphere whose radius is about 0.4 of its atom's shortest bond, so a change in that bond at the face changes the value by that alone.", "The cut leaves half of one plane on each side, and a face that ends in a whole plane can have very different values.", "The cut breaks 24.8 Eu–Ge (3.23 to 3.40 Å), 10.3 Eu–Rh (3.48 Å), 4.1 Ge–Ge (2.72 Å) and 4.1 Rh–Ge (2.44 Å) bonds per nm², for the two new faces together.", "The slab's two sides differ, so its energy and stress are their means, and any pair of numbers is in the order of the terminations.", "The slab is bare and stoichiometric. A learned potential (PET-OMat) chose its cut and starting positions, from which r²SCAN relaxed it, with its middle held. A reconstruction may have been missed, and no other thickness was tried.", "The remaining notes are on the crystal's structure and ground state.", "r²SCAN puts Eu's filled 4f levels too high, which narrows the gap of a compound of divalent Eu or closes it, and its volume can be 5% too small.", "r²SCAN can choose the wrong magnetic order in a metal."], "structure": {"cell": {"a": 4.408, "c": 10.053}, "sites": [["Eu", "2a", 0, 0, 0], ["Rh", "2a", 0, 0, 0.3462], ["Ge", "2a", 0, 0, 0.5842], ["Ge", "4b", 0, 0.5, 0.2424]], "relaxed_in": "r²SCAN", "starting_structure": "a calculated one from the Materials Project", "slab": {"atoms": 40, "thickness_A": 16.1, "surface_cell": {"a": 4.41, "b": 10.98, "gamma": 90.0}}}, "values": {"mean_surface_energy_J_per_m2": 1.13, "work_function_eV": [3.2, 3.33], "mean_tensile_surface_stress_averaged_over_directions_N_per_m": 1.4, "outer_atoms_move_out_from_slab_middle_A": [{"Eu": -0.4}, {"Eu": -0.29}], "moment_within_spheres_of_topmost_atoms_μB": [{"Eu": 6.86}, {"Eu": 6.83}], "their_moment_within_spheres_in_the_crystal_μB": [{"Eu": 6.76}, {"Eu": 6.76}]}, "ground_state": {"method": "r²SCAN", "program": "dft", "energy_above_hull_meV_per_atom": 0, "magnetic_order": "antiferromagnetic"}, "notes_on_the_results": {"notes": ["Another cut of this face gives 1.11 J/m², as the mean of its two sides."]}, "run_times": {"this_property": ["The learned potential PET-OMat, first guess at the structure, which DFT may not use (10 atoms): 11 s on 4 vCPUs (AMD EPYC).", "The learned potential PET-OMat, screening and relaxations of candidate slabs, 3 runs (at most 96 atoms): from 48 s (1 face) to 3.3 min (12 faces) on 16 vCPUs (AMD EPYC), summing to 5.6 min.", "r²SCAN relaxation in a fixed cell, 5 runs (spin-polarised, cell with vacuum): from 91 s (20 atoms, 81 k-points, 4 steps) to 5.0 min (40 atoms, 36 k-points, 7 steps) on 16 vCPUs (AMD EPYC), summing to 14 min.", "r²SCAN single point, 9 runs (spin-polarised): from 2.1 min (10 atoms, 1,050 k-points) to 4.5 min (20 atoms, 585 k-points) on 16 vCPUs, summing to 27 min.", "Together these used 13 vCPU-hours.", "These runs were for 5 cuts of its faces together."]}}